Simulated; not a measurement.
{"formula": "Li2Y2USe6", "space_group": "C2/m", "property": "refractive index and optical absorption", "method": {"name": "r²SCAN+rVV10 by independent particles, moved to HSE06's gap, without excitons, local fields, phonons or spin–orbit coupling", "program": "dft", "known_error": "We have no test on magnets, and in our tests on 54 other crystals with direct gaps over 1.2 eV, it missed the refractive index measured below the gap by 3% on average."}, "notes": ["Spin–orbit coupling, which is left out, splits a partly filled f shell, and may change the gap and this spectrum markedly.", "The onsets share the error of HSE06's gap. We have no test on such magnets, and in our tests on four magnetic dioxides of actinides HSE06 missed the measured gap by 0.3 eV on average.", "The remaining notes are on the crystal's structure and ground state.", "A partly filled 5f shell has several states in r²SCAN, and a calculation can end in one that is up to 0.1 eV per atom above the lowest, with another gap and another ranking of the magnetic orders.", "The ground state's moments on uranium are the spins alone, without the orbital moments that spin–orbit coupling brings. The real moments on uranium, and their order, may be quite different, or they may vanish.", "r²SCAN puts the filled 5f levels of uranium too high and the empty ones too low, so the real gap may be much wider than r²SCAN's.", "With spin–orbit coupling a gap in r²SCAN+rVV10 is usually too narrow, so it needn't be nearer the real one than the gap without.", "r²SCAN+rVV10 can choose the wrong magnetic order, or give one to a crystal that really has none."], "caution": "Some of these results are doubtful; see the notes after them.", "values": {"refractive_index_at_long_wavelengths": 2.36, "electronic_permittivity": 5.58, "refractive_index_at_589_nm": 2.48, "refractive_index_at_589_nm_by_polarisation": {"perpendicular to the ab plane": 2.37, "at 24° from a": 2.53, "at 24° from b": 2.54}, "birefringence_at_long_wavelengths": 0.135, "birefringence_at_589_nm": 0.165, "abbe_number": null, "onset_of_direct_absorption_at_1_per_μm_eV": 2.86, "onset_above_band_gap_eV": 0.5, "onset_of_direct_absorption_at_10_per_μm_eV": 3.78, "direct_absorption_at_589_nm_per_μm": 0, "efficiency_of_an_ideal_solar_cell_0.5_μm_thick_by_direct_absorption_percent": 6.2}, "structure": {"cell": {"a": 7.076, "b": 12.274, "c": 6.794, "beta": 110.14}, "sites": [["Li", "4g", 0, 0.1696, 0], ["Y", "4h", 0, 0.3343, 0.5], ["U", "2c", 0, 0, 0.5], ["Se", "4i", 0.2445, 0, 0.2498], ["Se", "8j", 0.2462, 0.1679, 0.7506]], "relaxed_in": "r²SCAN+rVV10", "starting_structure": "a calculated one from the Alexandria database"}, "ground_state": {"method": "r²SCAN+rVV10", "program": "dft", "energy_above_hull_meV_per_atom": 27, "magnetic_order": "antiferromagnetic"}, "notes_on_the_results": {"notes": ["Every transition is moved up by 1.68 eV, which makes the least direct gap 2.56 eV, as in HSE06. The band gap in HSE06 is 2.37 eV, and without phonons nothing is absorbed between the two.", "The transition across r²SCAN+rVV10's least direct gap is forbidden or nearly so: its Kane energy 2|p|²/m is under 0.01 eV. The first transition at that point whose mean Kane energy is 1 eV or more lies 2.06 eV higher.", "Direct absorption that is under 1 per μm, but can still matter in a thick piece, begins at the least direct gap of 2.56 eV.", "Some polarisation reaches 1 per μm at 2.59 eV, and at 3.23 eV all of them do, a spread of 0.64 eV. The first polarisation lies at 40° from a and the last at 38° from c, 73° apart. In between, the strongest absorption falls back to 0.19 per μm, at 3.00 eV.", "Up to 10 eV, the mean ε₂, smoothed by 0.1 eV, has peaks of 7.8 at 5.5 eV and 10 at 7.9 eV.", "The mean index rises by 0.1246 from 656 to 486 nm, for an Abbe number of 11.9, which doesn't count, since the crystal absorbs at or near those wavelengths.", "Sunlight (AM1.5G) offers 7.9 mA/cm² above the band gap of 2.37 eV, of which a film 500 nm thick on a mirror, with no reflection at its front, absorbs 3.3 by direct transitions. With only the radiative loss of a perfect absorber with that gap, a film's efficiency would be 6.2%. That is as uncertain as the absorption near the edge.", "The shift exceeds the gap that it corrects, so the strength of the absorption near the edge is uncertain. Where that absorption is strong, the index is uncertain too, even at long wavelengths. In a magnet one shift for all transitions is crude, and those within an ion's own shell, which colour many such crystals, are missing. Its magnetic order, with its orbitals, has less symmetry than the given structure, and so adds to any difference between polarisations. Domains, or warmth, would average that part out. With uranium, spin–orbit coupling could lower the edge by anything from almost nothing to about 1.2 eV, and no value from this spectrum is corrected for that. If p, d or f levels of uranium form a band edge, spin–orbit coupling mixes them, which can brighten a weak or forbidden transition, though not one that parity forbids, and can shrink the spread between polarisations. r²SCAN+rVV10 misplaces the f levels of uranium, so the transitions from or to them are unreliable.", "The remaining notes are on the crystal's structure and ground state.", "In its magnetic order, a distortion strains the crystal by up to 0.3%, which is averaged out in the structure that is given.", "The ground state's band edges weren't searched for again with spin–orbit coupling, so its gap with that may be too wide."]}, "run_times": {"this_property": ["HSE06 single point with band energies, with its SCF unconverged (22 atoms, 18 k-points, bands at 7 k-points, spin-polarised): 4.2 min on 32 vCPUs (Intel Xeon).", "HSE06 single point with band energies, 2 runs (22 atoms, 18 k-points, bands at 7 k-points, spin-polarised): 33 to 97 min each on 32 vCPUs.", "PBEsol+U single point, 2 runs (22 atoms, 4 k-points, spin-polarised): 22 s to 4.8 min each on 4 vCPUs (Intel Xeon).", "PBEsol+U search for the lowest filling of the orbitals (22 atoms, 4 k-points, spin-polarised, light settings): 7.8 min on 4 vCPUs (Intel Xeon).", "r²SCAN+rVV10 single point with independent-particle optics, with its SCF unconverged, 2 runs (22 atoms, 90 k-points, 145 empty bands, spin-polarised): 3.0 to 14 min each on 16 vCPUs.", "r²SCAN+rVV10 single point with independent-particle optics (22 atoms, 90 k-points, 145 empty bands, k·p interpolation between the k-points, spin-polarised): 75 min on 32 vCPUs (Intel Xeon).", "r²SCAN+rVV10 single point with independent-particle optics (22 atoms, 90 k-points, 1 k-point for the optics, 77 empty bands, spin-polarised): 12 min on 16 vCPUs (AMD EPYC).", "Together these used 120 vCPU-hours."]}}